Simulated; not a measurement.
{"formula": "SmScO3", "space_group": "Pnma", "property": "the electronic and static permittivities, Born charges and optical vibrations at Γ", "method": {"name": "the dielectric response, starting from the crystal as relaxed in r²SCAN0", "program": "our DFT code", "run_in": "r²SCAN0", "as_run": ["Our DFT code calculated the response to a field and the vibrations at Γ by perturbation theory in r²SCAN0, for the relaxed crystal. The force constants come from a coarser k-mesh than usual, and are corrected by the change that r²SCAN shows between the two."], "by_quantity": ["birefringence: r²SCAN0, of the electrons alone, at long wavelengths; in size", "refractive index: r²SCAN0, of the electrons alone, at long wavelengths"], "in_general": "Perturbation theory gives the electronic permittivity and, except in most magnets, the Born charges. Where it can't take the ground state's functional, another stands in. Harmonic vibrations give the ions' part. Against measurements, r²SCAN's electronic permittivity was typically 5% off (HSE06's 2%), at worst 31% high or 66% low, and the top frequency 3%. Across 120 crystals, r²SCAN's static permittivity was typically 4% off below 20, and 21% above. Our DFT code gives the electrons' response and force constants. A repeat uses VASP. Our own scripts take slopes where runs give only forces or Berry phases, impose symmetry and sum rules, find the modes, and apply Gonze and Lee's formulas.", "caveats": ["Our PAW files hold the 4f electrons of Sm in the core, as those of a trivalent ion, so its 4f moments and levels are left out unless a method treats that shell by name."]}, "notes": ["Our DFT code calculated the response to a field and the vibrations at Γ by perturbation theory in r²SCAN0, for the relaxed crystal. The force constants come from a coarser k-mesh than usual, and are corrected by the change that r²SCAN shows between the two."], "structure": {"cell": {"a": 5.749, "b": 7.935, "c": 5.495}, "sites": [["Sm", "4c", 0.0595, 0.25, 0.4827], ["Sc", "4a", 0, 0, 0], ["O", "4c", 0.4536, 0.25, 0.6162], ["O", "8d", 0.1975, 0.5611, 0.6957]], "relaxed_in": "r²SCAN0", "starting_structure": "a measured one from the Crystallography Open Database"}, "values": {"electronic_permittivity": 3.99, "static_permittivity": 21.4, "refractive_index": 1.998, "birefringence": 0.049, "lowest_optical_vibration_at_Γ_in_cm⁻¹": 90, "highest_vibration_at_Γ_without_the_longitudinal_shift_in_cm⁻¹": 690, "highest_vibration_at_Γ_with_the_longitudinal_shift_in_cm⁻¹": 703}, "notes_on_the_results": {"notes": ["Electronic permittivity ε∞, with the ions held: 4.04 along a, 3.87 along b and 4.07 along c, with a mean of 3.99. Well below the gap and above the vibrations, the mean gives a refractive index of 1.998, and the birefringence is 0.049.", "Born charges in e, as means over directions: Sm +3.87 (principal values +3.56, +3.85 and +4.20), Sc +3.85, O1 −2.59 (principal values −2.96, −2.85 and −1.96), O2 −2.57 (principal values −3.15, −2.43 and −2.12).", "Static permittivity, with the ions free and the cell held: 18.8 along a, 23.3 along b and 22.1 along c, with a mean of 21.4. Of the 17.4 that the ions add to the mean, 3.88 comes from the vibration at 141 cm⁻¹ (kinetic energy 67% O, 21% Sm and 12% Sc), 3.12 from that at 176 cm⁻¹ (54% O, 30% Sm and 16% Sc) and 1.67 from that at 206 cm⁻¹ (41% O, 34% Sm and 25% Sc). The lowest vibration that adds 0.1 or more is at 107 cm⁻¹ (82% Sm and 13% Sc), and adds 0.23. The polar vibrations' mean frequency, weighted by what each adds and taken over inverse squares, is 199 cm⁻¹.", "Optical vibrations at Γ, without the longitudinal shift, run from 90 to 690 cm⁻¹, and number 57. The lowest one's kinetic energy is 79% Sm and 15% O, and the highest one's 100% O. With the field that a long polar wave brings, the highest frequency in any direction is 703 cm⁻¹, and that vibration's kinetic energy is 76% O and 20% Sc."]}, "run_times": {"this_calculation": ["Our DFT code, r²SCAN0 DFPT Γ-point phonons with their ground state (20 atoms, 3×3×3 k-mesh): 20 min on 16 vCPUs (AMD EPYC).", "Our DFT code, r²SCAN DFPT Γ-point phonons with their ground state, 2 runs (20 atoms): 78 s (3×3×3 k-mesh) and 4.0 min (36 k-points) on 16 vCPUs (AMD EPYC).", "Our DFT code, r²SCAN0 single point (20 atoms, 18 k-points): 52 s on 16 vCPUs (AMD EPYC).", "Our DFT code, r²SCAN0 DFPT permittivity and Born charges with their ground state (20 atoms, 18 k-points): 4.5 min on 16 vCPUs (AMD EPYC).", "Together these used 8.1 vCPU-hours."]}}